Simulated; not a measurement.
{"formula": "NaVO(PO4)", "space_group": "P2_1/c", "property": "dielectric response", "method": {"name": "r²SCAN+U (U = 1 eV on V) finite displacements for the vibrations and the Born charges, by forces and Berry phases, and HSE06 perturbation theory for the electronic permittivity, at 0 K, in its magnetic order", "program": "dft", "known_error": "In our tests of this method on magnetic insulators in which HSE06 gave a value, most of them with a U, the electronic permittivity was typically 5% from the measured one (12 crystals, whose mean errors reached 10%), and the static one typically 7% (15, many measured at room temperature, whose mean errors reached 21%)."}, "notes": ["Perturbation theory here doesn't take r²SCAN with spin, so the electronic permittivity is HSE06's, on the same structure.", "The indices and the reflectance, at normal incidence, hold well below the gap and above the vibrations, and the polarisability is by Clausius and Mossotti's relation. A single permittivity is a mean over directions, and the single index and the reflectance follow from the mean electronic permittivity. The principal indices are listed lowest first, and the birefringence is their spread.", "Tensors have x along a and y in the plane of a and b, and a Born tensor is that of the atom at its site's listed position, with a row for each direction of the field. An element's sites are numbered in the structure's order.", "The listed frequencies are harmonic, at Γ and transverse, with each degenerate set given once. Stability away from Γ wasn't calculated.", "The remaining notes are on the crystal's structure and ground state.", "r²SCAN+U can choose the wrong magnetic order, or give one to a crystal that really has none.", "A U can give moments to a compound with one d electron that really has none, as it does the metal SrVO₃, and VO₂, whose ions really pair."], "caution": "Some of these results are doubtful; see the notes after them.", "values": {"static_permittivity": 11.1, "electronic_permittivity": 3.43, "ionic_permittivity": 7.69, "refractive_index": 1.85, "principal_refractive_indices": [1.778, 1.809, 1.967], "birefringence": 0.19, "reflectance_below_the_gap": 0.089, "electronic_polarisability_Å3_per_formula_unit": 9.4, "static_permittivity_tensor": [[10.1, 0, -2.6], [0, 9.41, 0], [-2.6, 0, 13.9]], "electronic_permittivity_tensor": [[3.22, 0, -0.2], [0, 3.27, 0], [-0.2, 0, 3.81]], "born_charges_e": [{"site": "Na", "mean": 1.13, "tensor": [[1.18, 0.04, -0.03], [0, 1.15, 0.01], [0, -0.11, 1.05]]}, {"site": "V", "mean": 4.88, "tensor": [[4.26, -0.57, -1.16], [-0.94, 4.1, 0.14], [-0.51, -0.53, 6.29]]}, {"site": "P", "mean": 4.18, "tensor": [[3.85, -0.02, 1.23], [-0.02, 4.64, 0.05], [-0.31, 0.24, 4.05]]}, {"site": "O1", "mean": -2.0, "tensor": [[-2.51, 0.91, -1.01], [0.83, -1.78, 0.59], [-0.69, 0.55, -1.71]]}, {"site": "O2", "mean": -1.89, "tensor": [[-1.44, 0.34, 0.23], [0.4, -2.57, -0.74], [0.39, -0.8, -1.68]]}, {"site": "O3", "mean": -2.27, "tensor": [[-1.5, 0.05, 1.51], [0, -1.07, -0.12], [1.43, -0.24, -4.24]]}, {"site": "O4", "mean": -1.94, "tensor": [[-1.48, -0.42, 0.26], [-0.48, -2.52, 0.9], [0.51, 0.99, -1.83]]}, {"site": "O5", "mean": -2.08, "tensor": [[-2.35, -0.92, -1.03], [-0.94, -1.96, -0.76], [-0.82, -0.81, -1.94]]}], "infrared_active_frequencies_cm-1": [95, 101, 161, 167, 173, 175, 207, 214, 228, 237, 256, 266, 269, 271, 298, 298, 302, 310, 320, 323, 347, 347, 364, 367, 414, 423, 463, 500, 515, 545, 548, 585, 590, 606, 613, 744, 921, 959, 968, 978, 987, 988, 1013, 1075, 1132], "permittivity_that_each_adds": [0.0, 1.37, 0.05, 0.01, 0.06, 0.01, 0.37, 0.49, 0.05, 0.01, 0.02, 0.0, 0.26, 0.18, 0.01, 0.06, 0.17, 0.12, 0.89, 0.27, 0.0, 0.55, 0.61, 0.17, 0.22, 0.06, 0.06, 0.03, 0.0, 0.08, 0.01, 0.0, 0.01, 0.0, 0.04, 0.69, 0.02, 0.14, 0.11, 0.05, 0.31, 0.0, 0.15, 0.0, 0.0], "other_optical_frequencies_cm-1": [84, 90, 111, 131, 139, 159, 168, 174, 183, 195, 199, 234, 236, 255, 262, 270, 280, 295, 300, 305, 308, 316, 319, 341, 342, 378, 384, 418, 421, 455, 481, 502, 582, 584, 587, 589, 610, 614, 746, 926, 962, 969, 975, 995, 1008, 1022, 1024, 1092], "highest_polar_longitudinal_frequency_cm-1": 1151}, "structure": {"cell": {"a": 6.525, "b": 8.452, "c": 7.029, "beta": 114.88}, "sites": [["Na", "4e", 0.2447, 0.0842, 0.221], ["V", "4e", 0.2542, 0.7608, 0.477], ["P", "4e", 0.2497, 0.0672, 0.7485], ["O", "4e", 0.0623, 0.1724, 0.5914], ["O", "4e", 0.1549, 0.5376, 0.3736], ["O", "4e", 0.2482, 0.6825, 0.7495], ["O", "4e", 0.3564, 0.5361, 0.1325], ["O", "4e", 0.4278, 0.1818, 0.8987]], "relaxed_in": "r²SCAN+U (U = 1 eV on V)", "starting_structure": "a measured one from the Crystallography Open Database"}, "ground_state": {"method": "r²SCAN+U", "program": "dft", "energy_above_hull_meV_per_atom": 0, "magnetic_order": "antiferromagnetic"}, "notes_on_the_results": {"notes": ["Of the 7.69 that the ions add to the mean permittivity, 1.37 comes from the vibration at 101 cm⁻¹ (kinetic energy 84% Na), 0.89 from that at 320 cm⁻¹ (39% O, 32% Na and 27% V) and 0.69 from that at 744 cm⁻¹ (84% O and 16% V). The polar vibrations' mean frequency, weighted by what each adds and taken over inverse squares, is 198 cm⁻¹.", "The lowest optical vibration's kinetic energy is 74% Na, 13% V and 12% O, and the highest one's 61% O and 39% P.", "Where the gap without exact exchange is narrow or closed, as it is here, HSE06's electronic permittivity can be far off.", "The structure's symmetry forbids piezoelectricity.", "For comparison, the crystal was relaxed again and calculated wholly in PBEsol, with a U of 2.4 eV on V. Its volume there is 0.2% larger. Its gap on the k-mesh is then 1.35 eV. That gives a mean electronic permittivity of 4.07 and a static one of 12.7, with the lowest vibration at 81 cm⁻¹. That relaxation, and any run in PBEsol with phonons or Berry phases, count in this record's times, but not in its values."]}, "run_times": {"this_property": ["r²SCAN+U finite-difference Γ-point phonons with their ground state (32 atoms, 72 k-points, spin-polarised): 68 min on 16 vCPUs (Intel Xeon).", "r²SCAN+U single point with Berry-phase polarisation, 49 runs (32 atoms, 180 k-points, spin-polarised): 57 s to 4.7 min each on 16 vCPUs, summing to 1.7 h.", "HSE06 single point (32 atoms, 24 k-points, spin-polarised): 9.1 min on 16 vCPUs (Intel Xeon).", "HSE06 DFPT permittivity and Born charges with their ground state (32 atoms, 24 k-points, further k-points of its own for the field's response, spin-polarised): 15 min on 32 vCPUs (Intel Xeon).", "PBEsol+U single point, 2 runs (32 atoms, 32 k-points, spin-polarised): 70 to 80 s each on 4 vCPUs (Intel Xeon).", "PBEsol+U single point (32 atoms, 120 k-points, spin-polarised): 24 s on 16 vCPUs (AMD EPYC).", "PBEsol+U search for the lowest filling of the orbitals (32 atoms, 8 k-points, spin-polarised, light settings): 84 s on 4 vCPUs (Intel Xeon).", "PBEsol+U relaxation (32 atoms, 32 k-points, spin-polarised, 7 steps): 43 s on 16 vCPUs (Intel Xeon).", "PBEsol+U single point with band energies, 3 runs (32 atoms, 120 k-points, spin-polarised): from 27 s (bands at 20 k-points) to 77 s (bands at 74 k-points) on 16 vCPUs, summing to 2.6 min.", "PBEsol+U DFPT Γ-point phonons, permittivity and Born charges with their ground state (32 atoms, 72 k-points, further k-points of its own for the field's response, spin-polarised): 7.3 min on 16 vCPUs (AMD EPYC).", "Together these used 59 vCPU-hours."]}}